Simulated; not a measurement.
{"formula": "Ba8CuN2", "space_group": "C2/m", "property": "orbital make-up of the electronic states", "method": {"name": "r²SCAN+rVV10, with Löwdin's projections of the states", "program": "our DFT code", "known_error": "In our tests on 61 crystals, our DFT code and VASP agreed within 0.05 eV on a centre and 1 point on a share nine times in ten, but another choice of orbitals often changes a share by 10 to 60% of itself, and typically moves a centre by 0.1 eV, or by 0.3 for an early metal's d and 0.7 for a metal's p."}, "notes": ["Our DFT code projects the states on free atoms' orbitals, made orthogonal by Löwdin's method, and our own script averages over energy, so counts and shares are approximate.", "A shell's centre is the mean energy of the middle 80% of its filled states, over all its element's atoms, and its marks are the means around their 10% and 90% points. Its count includes its share of the bonds, so a formally empty shell has one too.", "What a shell has below the lowest energy that is counted, as in the 2s bands of N, O and F, is left out, so its count can be short.", "Energies are from the Fermi level, and states are counted down to −12 eV, or −17 for Ba 5p. A shell may have gaps between its marks, so its centre is a mean and needn't be a level. Weight in a distant band can pull a mark far out, and the centre too.", "Densities of states are of both spins, and are converged to about 5%, except beside narrow peaks and in dips. Those at the Fermi level are averaged over about 0.1 eV, so beside a steep edge they take in its tail.", "The rest of the states lies in shells that aren't named, such as most elements' outer s, or in no orbital, as between the atoms. Most metals' empty p shells aren't projected on, so their neighbours' counts and shares take in part of that weight.", "The empty d shell of Ba is projected on for the shares, and not for the counts.", "The d shell of Ba is wide enough to take in part of the neighbours' states, so its weight at the Fermi level can be too high.", "These states are calculated without spin–orbit coupling, which would split Ba 5p.", "The remaining notes are on the crystal's structure and ground state.", "r²SCAN+rVV10 can give a metal moments that are too large, or that the real one lacks, and can choose the wrong order."], "caution": "The crystal's structure or ground state is in some doubt; see the notes after the results.", "structure": {"cell": {"a": 14.382, "b": 10.768, "c": 7.206, "beta": 90.02}, "sites": [["Ba", "4i", 0.1784, 0, 0.2972], ["Ba", "4i", 0.3607, 0, 0.7404], ["Ba", "8j", 0.1153, 0.1909, 0.7545], ["Cu", "2a", 0, 0, 0], ["N", "4i", 0.1964, 0, 0.6413]], "relaxed_in": "r²SCAN+rVV10", "starting_structure": "a calculated one from the Alexandria database"}, "values": {"filled_shells": {"Ba 5p": {"electrons_per_atom": 6.0, "centre_eV": -14.2, "lower_mark_eV": -14.7, "upper_mark_eV": -13.5}, "Cu 3d": {"electrons_per_atom": 9.9, "centre_eV": -3.0, "lower_mark_eV": -3.1, "upper_mark_eV": -2.9}, "N 2p": {"electrons_per_atom": 4.7, "centre_eV": -2.08, "lower_mark_eV": -2.3, "upper_mark_eV": -1.7}}, "states_at_the_fermi_level_per_eV_per_atom": 0.61, "mean_states_per_eV_per_atom_in_ranges_from_the_fermi_level": {"−1.5 to 0 eV": 0.54, "−0.3 to 0 eV": 0.59, "0 to 0.3 eV": 0.73, "0 to 1.5 eV": 1.26}, "shares_at_the_fermi_level_percent": {"Ba 5d": 68, "N 2p": 4, "the rest": 27}, "states_at_the_fermi_level_per_eV_per_atom_of_its_element": {"Ba 5d": 0.58, "Cu 3d": 0.015, "N 2p": 0.14}}, "ground_state": {"method": "r²SCAN+rVV10", "program": "our DFT code", "energy_above_hull_meV_per_atom": 65, "magnetic_order": "ferromagnetic", "kind_of_order_is_decided_in_this_method": false}, "notes_on_the_results": {"notes": ["Within 1.5 eV of the Fermi level the density of states, per eV and atom and averaged over about 0.1 eV, is highest (1.86) at +1.10 eV. Within 1.5 eV of the Fermi level it is lowest (0.21) at the lower end of that range.", "The remaining notes are on the crystal's structure and ground state.", "The magnetic order is undecided, since no order with opposed spins was tried."]}, "run_times": {"this_property": ["Our DFT code, r²SCAN+rVV10 single point with density of states, 2 runs (11 atoms, 80 k-points, 576-point k-mesh for the density of states, spin-polarised): 9.5 to 11 min each on 16 vCPUs (AMD EPYC).", "Our DFT code, r²SCAN+rVV10 single point with density of states, 2 runs (11 atoms, 392 k-points, 576-point k-mesh for the density of states, spin-polarised): 9.7 to 10 min each on 32 vCPUs (AMD EPYC).", "Our DFT code, r²SCAN+rVV10 single point with density of states, with its SCF unconverged, 2 runs (11 atoms, 392 k-points, 576-point k-mesh for the density of states, spin-polarised): 9.7 to 10 min each on 16 vCPUs (AMD EPYC).", "Together these used 22 vCPU-hours.", "Of these, the runs added for the analysis of the shells (methods run: r²SCAN+rVV10) used 11 vCPU-hours.", "Of these, the runs added for the analysis of the Fermi level (methods run: r²SCAN+rVV10) used 11 vCPU-hours.", "A calculation may also rest on runs that weren't added for it."]}}